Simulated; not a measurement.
{"formula": "ScCuSn2", "space_group": "Cmcm", "property": "Mössbauer parameters", "of": {"nucleus": "119Sn"}, "method": {"name": "r²SCAN", "program": "dft", "known_error": "In our tests its isomer shifts missed 27 measured ones by 0.12 mm/s on average, and its splittings were typically a quarter off, and too large for tin(II)."}, "notes": ["The parameters are for atoms at rest. Velocities are for the γ ray of 23.87 keV. The splitting has the sign of eQVzz, for the excited level's tabulated quadrupole moment Q of −132 mb (Stone, IAEA, INDC(NDS)-0833, 2021). A site's number counts its element's sites in the structure's order.", "The isomer shift is against CaSnO₃ or SnO₂, from the density at the nucleus by a straight line that is fitted to the measured shifts of 27 sites. How well it ranks similar crystals hasn't been tested.", "Spin–orbit coupling is left out, which can move the gradients at and beside Sn. In our tests it moved some heavy elements' by next to nothing, and Bi's in Bi₂Se₃ by over half.", "Where the asymmetry is near 1, the signs and Vzz's axis say little.", "The remaining notes are on the crystal's structure and ground state.", "r²SCAN puts grey tin, the reference for Sn, about 0.1 eV per atom too far below white tin, the metal (against the real difference in Mehl et al., arXiv:2010.07168). So a metal's formation energy can be about 0.1 eV too high for each Sn atom, as our fit to measured intermetallics also finds, with a wide scatter. That changes its energy above the hull only where elemental Sn is a competing phase."], "caution": "The crystal's structure or ground state is in some doubt; see the notes after the results.", "values": {"sites": {"Sn1": {"isomer_shift_mm_per_s": 1.88, "quadrupole_splitting_mm_per_s": -1.19, "Vzz_1e21_V_per_m2": 13.1, "asymmetry": 0.79, "Vzz_axis": "along c"}, "Sn2": {"isomer_shift_mm_per_s": 1.98, "quadrupole_splitting_mm_per_s": -1.22, "Vzz_1e21_V_per_m2": 13.2, "asymmetry": 0.83, "Vzz_axis": "along c"}}, "mean_isomer_shift_mm_per_s": 1.93}, "structure": {"cell": {"a": 3.916, "b": 18.393, "c": 4.771}, "sites": [["Sc", "4c", 0, 0.0991, 0.25], ["Cu", "4c", 0, 0.3286, 0.25], ["Sn", "4c", 0, 0.4613, 0.25], ["Sn", "4c", 0, 0.7356, 0.25]], "relaxed_in": "r²SCAN", "starting_structure": "a guess, made by putting other elements into a known structure and scaling its cell"}, "ground_state": {"method": "r²SCAN", "program": "dft", "energy_above_hull_meV_per_atom": 295, "magnetic_order": "none"}, "notes_on_the_results": {"notes": ["By Löwdin's projections, Sn1's valence shell holds 1.42 s and 3.13 p electrons, of which the p orbital along the axis of Vzz holds 0.89 electrons, and the two across it 1.12 each on average; Sn2's valence shell holds 1.51 s and 3.05 p electrons, of which the p orbital along the axis of Vzz holds 0.87 electrons, and the two across it 1.09 each on average. These counts move charge from anions to cations, so they compare only between sites with like neighbours, and to about 0.03 electron. In our tests such counts followed large changes of a gradient, but not always those of about 10%. In a few test crystals an s electron was worth about +3.6 mm/s of shift, and a p electron −0.4.", "The remaining notes are on the crystal's structure and ground state.", "The crystal's relaxation moved far from the starting structure."]}, "run_times": {"this_property": ["r²SCAN single point with electric field gradients, 2 runs (8 atoms): 13 s (1,188 k-points) and 20 s (2,340 k-points) on 16 vCPUs (AMD EPYC).", "r²SCAN single point (8 atoms, 560 k-points): 30 s on 4 vCPUs (AMD EPYC).", "Together these used 11 vCPU-minutes."]}}